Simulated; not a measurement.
{"formula": "LiSH", "space_group": "Ama2", "property": "refractive index and optical absorption", "method": {"name": "r²SCAN by independent particles, moved to HSE06's gap, without excitons, local fields, phonons or spin–orbit coupling", "program": "dft", "known_error": "In our tests on 54 crystals with direct gaps over 1.2 eV, it missed the refractive index measured below the gap by 3% on average, while Abbe numbers were about a quarter too high, and absorption near the edge was often only half the measured."}, "notes": ["The remaining notes are on the crystal's structure and ground state.", "The gap in r²SCAN is typically 20 to 30% too narrow, by our tests."], "values": {"refractive_index_at_long_wavelengths": 1.76, "electronic_permittivity": 3.08, "refractive_index_at_589_nm": 1.79, "refractive_index_at_589_nm_by_polarisation": {"along a": 1.76, "along b": 1.8, "along c": 1.8}, "birefringence_at_long_wavelengths": 0.038, "birefringence_at_589_nm": 0.036, "abbe_number": 33, "onset_of_direct_absorption_at_1_per_μm_eV": 4.85, "onset_above_band_gap_eV": 0.19, "onset_of_direct_absorption_at_10_per_μm_eV": 6.54, "direct_absorption_at_589_nm_per_μm": 0, "efficiency_of_an_ideal_solar_cell_0.5_μm_thick_by_direct_absorption_percent": 0.0}, "structure": {"cell": {"a": 6.114, "b": 5.604, "c": 5.508}, "sites": [["Li", "4a", 0, 0, 0], ["H", "4b", 0.25, 0.0712, 0.4415], ["S", "4b", 0.25, 0.2368, 0.265]], "relaxed_in": "r²SCAN", "starting_structure": "a calculated one from the Alexandria database"}, "ground_state": {"method": "r²SCAN", "program": "dft", "energy_above_hull_meV_per_atom": 0, "magnetic_order": "none"}, "notes_on_the_results": {"notes": ["Every transition is moved up by 0.72 eV, which makes the least direct gap 4.66 eV, as in HSE06. That is also its band gap.", "The transition across r²SCAN's least direct gap, at Γ, is allowed: its Kane energy 2|p|²/m is 1.04 eV, as a mean over polarisations (3.1 along a, 0.00 along b and 0.00 along c).", "Some polarisation reaches 1 per μm at 4.69 eV, and at 5.56 eV all of them do, a spread of 0.87 eV. By axis, it is first reached at 4.69 eV along a, 5.50 eV along b and 5.56 eV along c.", "Up to 12 eV, the mean ε₂, smoothed by 0.1 eV, has peaks of 5.5 at 7.7 eV and 9.1 at 8.6 eV.", "The onsets share the error of HSE06's gap. In our tests on crystals other than halides to which it gave 4 to 6 eV, HSE06 missed 14 measured band gaps by 0.4 eV on average, nearly always too narrow, and 28 edges of absorption by as much, either way."]}, "run_times": {"this_property": ["HSE06 single point with band energies (6 atoms, 75 k-points, bands at 3 k-points): 7 s on 16 vCPUs (AMD EPYC).", "r²SCAN single point with independent-particle optics (6 atoms, 192 k-points, 48-point k-mesh for the optics, 31 bands, k·p interpolation between the k-points): 21 s on 4 vCPUs (AMD EPYC).", "r²SCAN single point with independent-particle optics (6 atoms, 192 k-points, 1 k-point for the optics, 12 empty bands): 6 s on 4 vCPUs (AMD EPYC).", "Together these used 3.7 vCPU-minutes."]}}